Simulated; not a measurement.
{"formula": "Cu2CdSnS4", "space_group": "I-42m", "property": "point defect", "of": {"defect": "In on Cd's site"}, "method": {"name": "DD-RSH-CAM supercell at one k-point, with the atoms relaxed from where r²SCAN left them after a search in PBEsol, and corrected for its size, with r²SCAN's changes of energy in a larger supercell of 128 atoms", "program": "VASP 6.6.1, with our DFT code for the band gap and the permittivities, and pydefect 0.10.1 for the correction", "known_error": "Seventeen donors' levels were 0.19 eV from measured ones on average, but the six deeper than 0.1 eV were 0.4 off and the worst 1.7; those tests had no larger supercell and no relaxation in the hybrid."}, "notes": ["Those differ slightly, which adds to the error of any difference between the runs, and can by itself fail a check.", "Charges from +1 to −1 were calculated, in a supercell of 48 atoms whose images lie 10.4 Å apart. There, at one mean-value k-point, away from Γ, VASP relaxed nine defect structures with PBEsol, and then, with r²SCAN, the best at each charge that the defect held. A relaxation stops, often at its first step in the second functional, once it is predicted to gain under 4 meV more in the first or 8 meV in the second, and that gain is counted. One that runs out of steps may have up to 50 meV left. The size correction (after Kumagai and Oba) uses a static permittivity of 11.6 to 11.7 by axis, from our DFT code's perturbation theory with r²SCAN. That functional gives this crystal a direct gap of only 0.29 eV, so the permittivity is a rough one, from a coarse k-mesh that avoids the points of high symmetry.", "Only the nearest neighbours are listed, so longer bonds may be left out.", "A shallow level's depth isn't the hybrid's own, since the model takes its mass and permittivity from the study in r²SCAN.", "The remaining notes are on the crystal's structure and ground state.", "r²SCAN puts Cu's and Ag's filled d levels too high, so such a compound's gap is typically 0.6 to 1.1 eV too narrow, and can close."], "structure": {"cell": {"a": 5.582, "c": 10.882}, "sites": [["Cu", "4d", 0, 0.5, 0.25], ["Cd", "2a", 0, 0, 0], ["Sn", "2b", 0, 0, 0.5], ["S", "8i", 0.2416, 0.2416, 0.3603]], "relaxed_in": "r²SCAN", "starting_structure": "a calculated one from the Materials Project"}, "values": {"host_band_gap_eV": 1.67, "stable_charges": [1, 0], "transition_levels": [{"charges": "+1/0", "above_valence_band_eV": 1.66, "below_conduction_band_eV": 0.01, "kind": "shallow donor"}]}, "ground_state": {"method": "r²SCAN", "program": "our DFT code", "energy_above_hull_meV_per_atom": 6, "magnetic_order": "none"}, "notes_on_the_results": {"notes": ["VASP then relaxed the perfect cell and three of the defect's structures in DD-RSH-CAM, on the same lattice. The perfect cell's atoms moved by up to 0.09 Å, which gained 0.40 eV, and the defect's structures were given the same moves beforehand. The valence-band top is the perfect cell's highest level, moved by r²SCAN's step from its k-point to the true top. The gap of 1.67 eV is DD-RSH-CAM's by our DFT code on r²SCAN's structure, plus the 0.19 eV by which relaxing widened it at the cell's k-point. These values leave out spin–orbit coupling, which narrows the ground state's gap by 0.03 eV. DD-RSH-CAM's share of exact exchange falls from 100% at short range to 10% at long range, which is the inverse of the crystal's electronic permittivity, and is half way between at 0.4 Å. In our tests DD-RSH-CAM gives Cu₂O its measured gap, but makes those of CuCl, CuBr and CuI 0.5 to 0.8 eV too wide.", "With r²SCAN, VASP also relaxed the states that are stable or nearly so in a larger supercell, of 128 atoms whose images lie 15.6 Å apart, and corrected them likewise. That changed their energies by 0.00 eV at +1. DD-RSH-CAM wasn't run in that cell, and its energies at those charges are given the same changes.", "As the Fermi level rises through the gap, the defect's charge goes from +1 to 0. (+1/0) is shallow: no deeper state of its electron was found, and a hydrogen-like model with a calculated band mass of 0.12 free-electron masses binds it by roughly 0.012 eV. No negative state was found to be stable in the gap (though the crossing (+1/−1) lies only 0.42 eV inside the conduction band).", "Counting from the valence-band top, the study from r²SCAN's energies, in HSE06's gap of 1.1 eV, has (+1/0) shallow, about 0.012 eV from the conduction-band bottom by a hydrogen-like model.", "At a charge of +1, it has 4 S at 2.47 Å, where Cd had 4 S at 2.53 Å.", "The defect's own relaxation in DD-RSH-CAM gained 0.01 eV at +1, 0.03 eV at 0 and 0.17 eV at −1.", "At a charge of −1 the extra electrons spread widely from each of the search's usual starting structures that settled in PBEsol, whose conduction band lies too low. So four distorted starting structures were relaxed again at a k-point where that band lies 0.29 eV higher. The lowest structure that kept those electrons localised was relaxed in r²SCAN at the usual k-point, and kept them there too."]}, "run_times": {"this_property": ["Our DFT code, r²SCAN DFPT permittivity and Born charges with their ground state (8 atoms, 245 k-points, 10×10×10 k-mesh for the density and further k-points of its own for the field's response): 46 s on 16 vCPUs (AMD EPYC).", "Our DFT code, RPA@r²SCAN dielectric matrix at one q-point with its ground state (8 atoms, 4 k-points, 707 empty bands, 150 eV screening cutoff): 16 s on 16 vCPUs (AMD EPYC).", "Our DFT code, DD-RSH-CAM single point (8 atoms, 5×5×5 k-mesh): 85 s on 16 vCPUs (AMD EPYC).", "Our DFT code, DD-RSH-CAM's screened stand-in single point with band energies (8 atoms, 5×5×5 k-mesh, bands at 2 k-points): 78 s on 16 vCPUs (AMD EPYC).", "Our DFT code, HSE06 single point with band energies (8 atoms, 5×5×5 k-mesh, bands at 2 k-points): 56 s on 16 vCPUs (AMD EPYC).", "Our DFT code, r²SCAN single point with band energies (8 atoms, 147 k-points, bands at 4 k-points): 10 s on 4 vCPUs (AMD EPYC).", "Our DFT code, r²SCAN DFPT permittivity and Born charges with their ground state (8 atoms, 75 k-points): 9.0 min on 4 vCPUs (AMD EPYC).", "Our DFT code, r²SCAN DFPT Γ-point phonons with their ground state (8 atoms, 75 k-points): 8.0 min on 16 vCPUs (AMD EPYC).", "pydefect, finite-size charge corrections, 12 runs: 2 to 3 s each on 4 vCPUs, summing to 27 s.", "Its runs, timed or not, include those on the perfect crystal, and the semilocal search for the defect's structures."]}}